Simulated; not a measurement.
{"formula": "CaMnN3", "space_group": "Cmcm", "property": "magnetocrystalline anisotropy and orbital moments", "method": {"name": "r²SCAN with spin–orbit coupling, in the projected form, by second variation, summed by tetrahedra", "program": "dft", "known_error": "On 20 ferromagnetic metals in our tests, given their measured structures and orders, it had the measured easy direction for 16 and the anisotropy constant within a factor of two for 10, but another order can reverse its sign. r²SCAN has no unique form for spins that can tilt. On 60 random magnets with small cells, in the DFT code but with smearing, older PAW data and coarser k-meshes, the spin–orbit part in its multicollinear form, which we trust less, differed from the projected form's by a median of 21%, and had the other sign for 6. In the projected form, second variation came within 10% of self-consistent runs for 56 of the 58 of those that had both."}, "notes": ["In the calculated order, spins are opposed in all of the Mn–Mn pairs at 3.52 Å and in none at 4.00 Å. The real crystal's pattern can be another.", "The anisotropy is for 0 K, and includes the dipolar energy. We haven't tested the orbital moments against measurements.", "An element's sites are numbered as they come in the structure.", "The remaining notes are on the crystal's structure and ground state.", "r²SCAN can give a metal moments that are too large, or that the real one lacks, and can choose the wrong order."], "caution": "The crystal's structure or ground state is in some doubt; see the notes after the results.", "values": {"anisotropy_constant_MJ_per_m3": 0.27, "anisotropy_energy_meV_per_magnetic_atom": 0.11, "easy_axis": "a", "hard_axis": "c", "direction_is_clear_of_the_k_point_error": true, "orbital_moments_μB": {"spins along a": {"Mn": -0.013}, "spins along b": {"Mn": -0.004}}}, "structure": {"cell": {"a": 3.996, "b": 11.391, "c": 5.539}, "sites": [["Ca", "4c", 0, 0.3782, 0.25], ["Mn", "4c", 0, 0.0954, 0.25], ["N", "4a", 0, 0, 0], ["N", "8g", 0.1565, 0.6992, 0.25]], "relaxed_in": "r²SCAN", "starting_structure": "a calculated one from the Alexandria database"}, "ground_state": {"method": "r²SCAN", "program": "dft", "energy_above_hull_meV_per_atom": 159, "magnetic_order": "antiferromagnetic"}, "notes_on_the_results": {"notes": ["Spin–orbit coupling is added to the collinear state by second variation. In r²SCAN the spin moments within atomic spheres are Mn ±1.56, N2 ±0.07 μB.", "The easiest direction is a. Spins along b cost 0.105 meV per magnetic atom more, and along c, the hardest, 0.239. The barrier between the first two is K = 0.268 MJ/m³, to within about 0.060 from the k-points and how they are summed.", "In meV per magnetic atom, the energy along b less that along a is made of +0.100 from spin–orbit coupling in second variation with smearing, +0.002 from removing the smearing and +0.003 from the dipolar fields between the atoms (without a sample's shape). Half the change in each element's spin–orbit energy is Ca +0.000, Mn +0.107, N −0.006. That splits what two elements cause together equally between them, and would add up to the first part if second order were exact.", "Orbital moments are means over a site's atoms, projected on orthogonalised (Löwdin) atomic orbitals, in second variation, and positive where parallel to the atom's spin.", "The dipolar part is summed over the spin density of the run without spin–orbit coupling. It leaves out each atom's field on itself, taking an atom to be all the points that lie nearest to it. With touching spheres as the atoms, it would be +0.004 meV per magnetic atom, in place of +0.003.", "In its projected form, r²SCAN sees the spin density only along the direction that is being tested, so a tilt of the spins away from that direction has no exchange field.", "The finest k-mesh has 11,340 points. The directions' energies are summed on it by tetrahedra, which have no smearing but converge more slowly with the k-mesh. The density, the spin and orbital moments and the elements' shares have a Gaussian smearing of 0.1 eV. The PAW data and the cutoff, of 561 eV, are the defaults of the DFT code.", "The remaining notes are on the crystal's structure and ground state.", "Without a U, r²SCAN may turn an insulating nitride with moments into a metal: in our tests HSE06 opened a gap of over 0.3 eV in 12 of 40 such metals."]}, "run_times": {"this_property": ["r²SCAN single point (10 atoms, 420 k-points, spin-polarised): 50 s on 4 vCPUs (Intel Xeon).", "NumPy and SciPy, dipolar sum over the spin density: 7 s on 4 vCPUs (Intel Xeon).", "r²SCAN single point with force-theorem magnetic anisotropy, continued from the converged state, 2 runs (10 atoms, 420 k-points, spin-polarised): 7.7 min (3,360-point k-mesh for the non-self-consistent bands) and 18 min (11,340-point k-mesh for the non-self-consistent bands) on 4 vCPUs (Intel Xeon).", "Together these used 1.8 vCPU-hours."]}}